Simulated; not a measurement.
{"formula": "HfZrSi2O8", "space_group": "I-4m2", "property": "Bader charges", "method": {"name": "r²SCAN, with Bader's analysis of the density", "program": "our DFT code", "known_error": "In our tests on over 100 crystals, our DFT code's and VASP's mean charges of an element differed by 0.01 e in the median, and by about 0.3 e at most, in perchlorates, where our DFT code's match a calculation with all the electrons."}, "notes": ["A Bader charge is not an oxidation state: in a salt it's usually smaller, and in an alloy it also counts how the atoms share the space.", "Our own script averages the atoms' charges, and gives any maximum of the density on a bond between two like atoms of a non-metal or metalloid to those atoms.", "The values leave out spin–orbit coupling.", "The remaining notes are on the crystal's structure and ground state.", "The gap in r²SCAN is typically 20 to 30% too narrow, by our tests."], "structure": {"cell": {"a": 6.603, "c": 5.98}, "sites": [["Hf", "2a", 0, 0, 0], ["Zr", "2c", 0, 0.5, 0.25], ["Si", "2b", 0, 0, 0.5], ["Si", "2d", 0, 0.5, 0.75], ["O", "8i", 0.1836, 0, 0.6804], ["O", "8i", 0.315, 0, 0.0712]], "relaxed_in": "r²SCAN", "starting_structure": "a calculated one from the Alexandria database"}, "values": {"mean_charges_e": {"Hf": 2.81, "Zr": 2.77, "Si": 3.32, "O": -1.53}, "mean_basin_volumes_Å3": {"Hf": 9.5, "Zr": 9.5, "Si": 2.8, "O": 13.2}}, "ground_state": {"method": "r²SCAN", "program": "our DFT code", "energy_above_hull_meV_per_atom": 0, "magnetic_order": "none"}, "run_times": {"this_property": ["Our DFT code, r²SCAN single point with Bader charges (12 atoms, 7×7×7 k-mesh): 14 s on 4 vCPUs (AMD EPYC)."]}}